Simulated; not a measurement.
{"formula": "BaTaN2", "space_group": "Cmce", "property": "band gap", "method": {"name": "HSE06, without phonons or spin–orbit coupling, but for the values that name the coupling", "program": "dft", "known_error": "In our tests on 27 semiconductors to which it gave under 1 eV, HSE06 missed the measured gap by 0.2 eV on average."}, "notes": ["HSE06's band edges were sought on its k-mesh, at points where the ground state's bands lie at or near their edges, and where its own levels pointed to a narrower gap. So a place that symmetry doesn't fix is usually taken from those bands, and is only rough.", "The change that spin–orbit coupling makes to the gap is from HSE06 made self-consistent with it.", "Coordinates of k are in the reciprocal axes of the conventional cell."], "values": {"band_gap_eV": 0.41, "gap_type": "indirect", "valence_top_at": "near k = (0, 0, 0.33)", "conduction_bottom_at": "near k = (0.43, 0, 0.47)", "least_direct_gap_eV": 0.56, "least_direct_gap_at": "near k = (0.25, 0, 0.42)", "band_gap_with_spin_orbit_eV": 0.39, "least_direct_gap_with_spin_orbit_eV": 0.55}, "structure": {"cell": {"a": 5.975, "b": 12.8, "c": 7.865}, "sites": [["Ba", "8f", 0, 0.1689, 0.0823], ["Ta", "8f", 0, 0.0636, 0.6512], ["N", "8e", 0.25, 0.3598, 0.25], ["N", "8f", 0, 0.0952, 0.405]], "relaxed_in": "r²SCAN", "starting_structure": "a calculated one from the Open Quantum Materials Database"}, "ground_state": {"method": "r²SCAN", "program": "dft", "energy_above_hull_meV_per_atom": 82, "band_gap_eV": 0.14, "band_gap_with_spin_orbit_eV": 0.15, "magnetic_order": "none"}, "notes_on_the_results": {"notes": ["The coupling changes the ground state's gap by at most a third, and on average narrows its direct gaps by under a third of the least one, so the bands are taken not to be inverted by it."]}, "run_times": {"this_property": ["HSE06 single point with band energies, 13 runs (16 atoms): from 20 s (32 k-points, bands at 4 k-points) to 46 s (90 k-points, bands at 14 k-points) on 16 vCPUs, summing to 6.7 min.", "HSE06 single point, 3 runs (16 atoms): from 9 s (3×3×3 k-mesh) to 21 s (90 k-points) on 16 vCPUs (AMD EPYC), summing to 44 s.", "HSE06+SOC single point with band energies, 3 runs (16 atoms, 32 k-points): from 2.8 min (bands at 3 k-points) to 4.2 min (bands at 16 k-points) on 32 vCPUs (Intel Xeon), summing to 11 min.", "Together these used 7.8 vCPU-hours."]}}